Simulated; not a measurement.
{"formula": "Y3Mg4Cu2", "space_group": "C2/m", "property": "Bader charges", "method": {"name": "r²SCAN, with Bader's analysis of the density", "program": "our DFT code", "known_error": "In our tests on over 100 crystals, our DFT code's and VASP's mean charges of an element differed by 0.01 e in the median, and by about 0.3 e at most, in perchlorates, where our DFT code's match a calculation with all the electrons."}, "notes": ["Sites are numbered by element in the order of the structure's list, and are given only where an element's atoms differ by 0.05 e or more.", "A Bader charge is not an oxidation state: in a salt it's usually smaller, and in an alloy it also counts how the atoms share the space.", "Our own script averages the atoms' charges, and gives any maximum of the density on a bond between two like atoms of a non-metal or metalloid to those atoms.", "Electrons between the atoms, as in an electride, count as an atom's unless the density has a maximum there."], "structure": {"cell": {"a": 15.6, "b": 3.627, "c": 7.595, "beta": 95.27}, "sites": [["Y", "2a", 0, 0, 0], ["Y", "4i", 0.1536, 0, 0.3782], ["Mg", "4i", 0.1965, 0, 0.847], ["Mg", "4i", 0.4517, 0, 0.324], ["Cu", "4i", 0.3655, 0, 0.9162]], "relaxed_in": "r²SCAN", "starting_structure": "a calculated one from the Alexandria database"}, "values": {"mean_charges_e": {"Y": 1.17, "Mg": 0.54, "Cu": -2.83}, "charges_of_unlike_sites_e": {"Y1": 1.23, "Y2": 1.14, "Mg1": 1.07, "Mg2": 0.0}, "mean_basin_volumes_Å3": {"Y": 21.9, "Mg": 17.8, "Cu": 38.4}}, "ground_state": {"method": "r²SCAN", "program": "our DFT code", "energy_above_hull_meV_per_atom": 98, "magnetic_order": "none"}, "run_times": {"this_property": ["Our DFT code, r²SCAN single point with Bader charges (9 atoms, 540 k-points): 23 s on 16 vCPUs (Intel Xeon)."]}}